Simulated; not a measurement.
{"formula": "PdSeO3", "space_group": "P2_1/m", "property": "point defect", "of": {"defect": "N on O's site", "site": ["O", "2e", 0.2926, 0.25, 0.9411]}, "method": {"name": "HSE06 supercell at one k-point, with the atoms held where r²SCAN+rVV10 left them after a search in PBEsol, and corrected for its size", "program": "VASP 6.6.1, with our DFT code for the band gap and the permittivities, and pydefect 0.10.1 for the correction", "known_error": "Only two deep acceptors' levels were checked, which were 0.06 and 0.13 eV deeper than measured."}, "notes": ["Only the nearest neighbours are listed, so longer bonds may be left out.", "In such a compound of Pd, HSE06's gap may be too wide as well as too narrow, and the levels' depths err with it.", "The remaining notes are on the crystal's structure and ground state.", "In our tests on compounds of Rh, Ir, Pd, Pt or Au with oxygen or a halogen, the gap in r²SCAN+rVV10 was typically 30 to 50% narrower than HSE06's, which may itself be too wide."], "caution": "Some of these results are doubtful; see the notes after them.", "values": {"host_band_gap_eV": 2.84, "stable_charges": [0, -1], "transition_levels": [{"charges": "0/-1", "above_valence_band_eV": 1.49, "below_conduction_band_eV": 1.35}]}, "structure": {"cell": {"a": 3.87, "b": 6.385, "c": 6.112, "beta": 96.4}, "sites": [["Pd", "2a", 0, 0, 0], ["Se", "2e", 0.4376, 0.25, 0.6696], ["O", "2e", 0.2926, 0.25, 0.9411], ["O", "4f", 0.2966, 0.5395, 0.2901]], "relaxed_in": "r²SCAN+rVV10", "starting_structure": "a measured one from the Crystallography Open Database"}, "ground_state": {"method": "r²SCAN+rVV10", "program": "our DFT code", "energy_above_hull_meV_per_atom": 5, "magnetic_order": "none"}, "notes_on_the_results": {"notes": ["Charges from +1 to −1 were calculated, in a supercell of 60 atoms whose images lie 9.9 Å apart. There, at one mean-value k-point, away from Γ, VASP relaxed nine defect structures with PBEsol, and then, with r²SCAN+rVV10, the best at each charge that the defect held. A relaxation stops, often at its first step in the second functional, once it is predicted to gain under 4 meV more in the first or 8 meV in the second, and that gain is counted. One that runs out of steps may have up to 50 meV left. The size correction (after Kumagai and Oba) uses a static permittivity of 5.1 to 7.5 by axis. Of two sites it is on the one that is lowest at a charge of −1, by 0.79 eV in PBEsol. Its other charges were started only there, and on another site its levels may differ.", "VASP then ran HSE06 on four of the defect's structures and on the perfect cell, with the atoms held. Those are the states that were stable in r²SCAN or might become so, and the hybrid hasn't tested any other charge. The valence-band top is the perfect cell's highest level, moved by r²SCAN's step from its k-point to the true top, and the gap of 2.8 eV is HSE06's by our DFT code.", "As the Fermi level rises through the gap, the defect's charge goes from 0 to −1. (0/−1) lies 1.49 eV above the valence-band top and 1.35 eV below the conduction-band bottom. No positive state was found to be stable in the gap.", "Counting from the valence-band top, the study from r²SCAN+rVV10's energies, in the same gap, has (+1/0) at 0.29 eV; (0/−1) at 1.46 eV.", "At a charge of −1, it has 1 Se at 1.82 Å and 2 Pd at 1.97 Å, where O had 1 Se at 1.81 Å and 2 Pd at 2.01 Å. At a charge of 0, with one unpaired electron and 56% of the atoms' spin on one N, it has 1 Se at 1.85 Å and 2 Pd at 1.91 Å, where O had 1 Se at 1.81 Å and 2 Pd at 2.01 Å."]}, "run_times": {"this_property": ["Our DFT code, r²SCAN single point, 2 runs (10 atoms): 4 s (60 k-points) and 9 s (240 k-points) on 4 vCPUs (Intel Xeon 6975P-C).", "Our DFT code, r²SCAN single point with band energies, 4 runs (10 atoms): from 6 s (60 k-points, bands at 29 k-points) to 31 s (60 k-points, bands at 144 k-points) on 4 vCPUs (Intel Xeon), summing to 61 s.", "Our DFT code, HSE06 single point with band energies (10 atoms, 112 k-points, bands at 3 k-points): 76 s on 16 vCPUs (AMD EPYC).", "Our DFT code, r²SCAN DFPT Γ-point phonons, permittivity and Born charges with their ground state (10 atoms, 108 k-points, further k-points of its own for the field's response): 64 s on 4 vCPUs (AMD EPYC 9R45).", "pydefect, finite-size charge corrections, 16 runs: 2 to 3 s each on 4 vCPUs, summing to 39 s.", "Its runs, timed or not, include those on the perfect crystal, and the semilocal search for the defect's structures."]}}